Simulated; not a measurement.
{"fragment": "Si2Cl6", "formula": "Si2Cl6", "covered_by": "CO*, 4 in the cell, or 3.0 a nm²", "face": "Mo₃Si(110)", "about": "Part of a network of reactions for the thermal atomic layer deposition of Mo3Si on itself. The slab was cut from the crystal at rev-vdW-DF2's lattice (a = 4.891 Å), and is 6.7 Å thick, with its lowest 44% of atoms held and Si outermost. In rev-vdW-DF2 it had the lowest surface energy of 15 endings of 5 low-index faces that aren't polar, each in its smallest cell, at chemical potentials midway between those of the film's equilibria with its two neighbouring solids. In rev-vdW-DF2's tests of this slab with Cl, CO and an adatom, a finer k-mesh than the energies' moved an energy of adsorption by up to 0.008 eV (0.5%), a wider cell (where the site was the same) by 0.005 eV (0.3%), and more held layers by 0.05 eV (3.1%), where the percentages are of those energies' mean size.", "method": "Plane-wave PAW DFT in our DFT code. rev-vdW-DF2 made the structures and vibrations, from starts that learned potentials proposed, and r²SCAN+rVV10, optB88-vdW and RPBE are single points on those structures. optB88-vdW is close kin to rev-vdW-DF2, so their agreement shows little. RPBE has no dispersion, so it binds large fragments too weakly, to the slab and to each other. A star marks what is adsorbed. Energies are electronic, with no zero-point energy unless they say so. PET-MAD ran with D3 dispersion. The slab is Mo48Si24, with its lowest 32 atoms held, in a cell of 1.35 nm² by 25 Å, with a dipole correction. Its k-mesh is 2×2 shifted for structures and 3×3 shifted for energies, which are extrapolated from a Gaussian smearing of 0.2 eV. Each energy had a search for lower electronic states. rev-vdW-DF2's also tested for a magnet, and the other methods have spin only where it found one. In a bond or a structure the slab's atoms are marked (s) and the layer's (l), and z is from the slab's highest atom under the layer alone. Atoms count as bonded within 1.22 times the sum of their covalent radii plus 0.1 Å, and hollows of different stacking aren't told apart. Wavenumbers are with the slab held still, so by the reduced mass the stretch of a bond to one of its atoms is too low, by up to about half where that atom is much the lighter. The layer is held still too, so the stretch of a heavy atom's bond to one of its light atoms can be several times too low. The layer's copies are spectators, and whatever the equation names is added to them. Every structure has that same count, which stay whole on the slab but are arranged anew, and its energy is taken against the layer alone, as its own search arranged it, which needn't be the lowest way. What is added can squeeze the spectators into the rest of a small cell, which can cost more than on a wide face at this coverage. Only a metal atom that is added, bare or in a complex, may bond to spectators, and not if one of its ligands is their like. Any other bond to one counts as another species, and so as another step. Whether such a layer would form, or last at a process's temperature, isn't tested here.", "the_layer_alone_in_rev-vdW-DF2": {"copies_by_their_bonds": {"C to 1 Mo": 4}}, "known_errors": ["Against 9 binding energies of H, O and small molecules on Ru, Rh and Ir, derived from measurements, the mean absolute error was 0.33 eV (29% of the mean size) in rev-vdW-DF2, 0.49 (43%) in r²SCAN+rVV10, 0.33 (29%) in optB88-vdW and 0.29 (25%) in RPBE. In rev-vdW-DF2, all of them were too strong. RPBE's error is mostly that of NH₃ and two alkanes, which it binds too weakly or not at all. In rev-vdW-DF2, 7 differences between them of over 0.2 eV (0.61 on average) were 25% off, and 100% had the right sign. So rev-vdW-DF2 missed our pass mark (0.2 eV and 25%, with differences under 50% off and 85% right in sign). Trends between faces are barely tested. No measured case had a halogen, a precursor or a large ligand, or was on Mo or a compound.", "That check is of clean faces. Among spectators only two values were checked, water's binding among O on Ru and CO's barrier to burning among O on Rh (with 0.44 of a layer, against the measured 0.5), and the mean absolute error was 0.18 eV (20% of the mean size) in rev-vdW-DF2, 0.33 (37%) in r²SCAN+rVV10, 0.18 (21%) in optB88-vdW and 0.27 (30%) in RPBE. These are too few for a pass.", "A lower arrangement may exist. A fragment that is no step's reactant has seldom had such a start.", "Of 161 random states and tops on covered faces, a search twice as long from another seed found one lower by over 0.1 eV for 29 (18%), by 1.12 eV at most, and only a higher one for 25. It found one for 1 of the 2 that had none.", "In 14 random cases with no spin in the narrower cells, VASP's r²SCAN+rVV10 gave the saddles' heights over their two ends within 0.008 eV of this program's on average (1.0% of their mean size), and 0.04 eV at worst."], "search": "The learned potential PET-MAD relaxed 56 starts, and then 32 changes to the lowest. The starts brought the free molecule down onto the layer or into a hole in it, or took its poses from the clean face, so a lower form may lie behind a barrier. Another learned potential relaxed the lowest again. DFT relaxed 6 of the proposed structures.", "reaction": "Si2Cl6(g) → Si2Cl6*", "its_energy_eV": {"covered": {"rev-vdW-DF2": -0.67, "r²SCAN+rVV10": -0.71, "optB88-vdW": -0.85, "RPBE": 0.44, "range": "1.29 eV, 193% of their mean size (0.18 eV without RPBE)", "signs": "differ, but only by RPBE's"}, "clean": {"rev-vdW-DF2": -0.66, "r²SCAN+rVV10": -0.71, "optB88-vdW": -0.74, "RPBE": 0.93}}, "rise_from_the_clean_face_eV": {"rev-vdW-DF2": -0.01, "r²SCAN+rVV10": 0.0, "optB88-vdW": -0.11, "RPBE": -0.5, "range": "0.50 eV, 323% of their mean size (0.11 eV without RPBE)", "signs": "too near zero to tell"}, "in_rev-vdW-DF2": {"bonded": "no bond to the slab", "bonded_on_the_clean_face": "Cl to 1 Mo (×3)", "bonds_to_the_slab_Å": "none, and the nearest contact is 3.25 Å", "own_bonds_Å": {"Cl1–Si2": 2.07, "Si2–Cl3": 2.05, "Si2–Cl4": 2.04, "Si2–Si5": 2.35, "Si5–Cl6": 2.04, "Si5–Cl7": 2.04, "Si5–Cl8": 2.06}, "bader_charge_e": -0.04, "bader_charges_e": {"Cl1": -0.73, "Si2": 2.14, "Cl3": -0.72, "Cl4": -0.71, "Si5": 2.15, "Cl6": -0.72, "Cl7": -0.71, "Cl8": -0.73}, "work_function_eV": {"the_layer_alone": 5.27, "with_it": 4.82}, "wavenumbers_cm-1": "7 17 19 33 35 38 42 65 69 117 117 124 163 167 197 197 223 325 425 544 549 576 582 588", "to_the_nearest_spectators_Å": ["Cl3–O(l) 4.05", "Cl6–O(l) 4.08", "Cl8–C(l) 4.64"], "structure_Å": "Cl1 0.00 0.00 2.56; Si2 0.96 1.15 3.99; Cl3 0.64 3.13 3.58; Cl4 0.17 0.67 5.81; Si5 3.26 0.68 4.01; Cl6 3.57 -1.32 3.68; Cl7 4.01 1.22 5.84; Cl8 4.25 1.77 2.57; O(l) -3.30 3.48 2.76; O(l) 7.51 -1.83 2.76; C(l) 4.48 6.30 1.57"}, "notes": ["Si2Cl6* is bound differently on the clean face (Cl to 1 Mo (×3)), so the two faces' values are of unlike states."], "run_times": ["a search for a fragment's layers with the learned potential PET-MAD (112 atoms): 2,717 s on 16 vCPUs (AMD EPYC).", "anneals by molecular dynamics, and relaxations with a learned potential, and not DFT (80 atoms): 145 s on one shared H100.", "relaxations with a learned potential, and not DFT, 2 runs (80 to 88 atoms): 2 s each on one shared H100.", "rev-vdW-DF2 relaxation of a slab in our DFT code, 10 runs (80 to 88 atoms): 59 to 456 s each on 16 vCPUs (AMD EPYC, Intel Xeon).", "rev-vdW-DF2 single point on a slab in our DFT code, with a search for lower electronic states, 5 runs (80 to 88 atoms): 67 to 588 s each on 16 vCPUs (AMD EPYC, Intel Xeon).", "a search for a fragment's poses with the learned potential PET-MAD (80 atoms): 651 s on 16 vCPUs (AMD EPYC).", "a search for a fragment's poses among spectators with the learned potential PET-MAD (88 atoms): 209 s on 16 vCPUs (AMD EPYC).", "r²SCAN+rVV10 single point on a slab in our DFT code, with a search for lower electronic states, 2 runs (80 to 88 atoms): 138 to 445 s each on 16 vCPUs (AMD EPYC, Intel Xeon).", "optB88-vdW single point on a slab in our DFT code, with a search for lower electronic states, 2 runs (80 to 88 atoms): 58 to 107 s each on 16 vCPUs (AMD EPYC, Intel Xeon).", "RPBE single point on a slab in our DFT code, with a search for lower electronic states, 2 runs (80 to 88 atoms): 67 to 128 s each on 16 vCPUs (Intel Xeon).", "rev-vdW-DF2 force constants of an adsorbate by finite differences in our DFT code, 2 runs (88 atoms): 359 to 769 s each on 16 vCPUs (AMD EPYC, Intel Xeon)."]}